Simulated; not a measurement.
{"formula": "Zn0.75Cd0.25TiO3", "space_group": "R-3", "property": "random alloy", "of": {"alloy": "Zn1-xCdxTiO3", "x": 0.25}, "method": {"name": "r²SCAN on a special quasirandom cell of 120 atoms, at 0 K and without the entropy of mixing; the gap is HSE06's without spin–orbit coupling, self-consistent on one k-point, plus what a dense mesh adds in the end members, and with degenerate band edges averaged", "program": "The DFT code, and icet 4.0 for the arrangement", "known_error": "In our tests on 35 oxides of early transition metals to which it gave over 4 eV, HSE06's gap was always wider than the measured one, mostly an edge of absorption, by 1.0 eV on average; in 15 alloys, mostly of tetrahedral semiconductors, its bowing was 0.2 eV off on average."}, "notes": ["A point with no name holds a band edge of an end member, and in the alloy may lie on a valley's slope.", "In our tests two codes' mixing energies differed by up to 1.3 meV per atom, which here would be 0.03 eV in the interaction parameter.", "The distances are means over each shared site's 6 nearest atoms.", "The formation energy is relative to hcp Cd, hcp Zn, ω-Ti (lower in r²SCAN than its usual form) and O₂ molecules.", "Coordinates of k are in the reciprocal axes of the conventional cell."], "structure": {"cell": {"a": 5.122, "c": 14.106}, "sites": [[{"Zn": 0.75, "Cd": 0.25}, "6c", 0, 0, 0.1379], ["Ti", "6c", 0, 0, 0.3535], ["O", "18f", 0.0144, 0.3748, 0.9222]], "relaxed_in": "r²SCAN", "starting_structure": "one between the relaxed ZnTiO3 and CdTiO3, both begun in the structure of ZnTiO3, which is a calculated one from the Materials Project"}, "values": {"band_gap_eV": 4.77, "band_gap_with_spin_orbit_eV": 4.77, "gap_type": "indirect", "valence_top_at": "near k = (0.52, −0.42, 0.21)", "conduction_bottom_at": "near k = (0.09, 0.39, 0.33)", "least_direct_gap_eV": 4.83, "gaps_to_the_conduction_edge_at_other_points_eV": {"near k = (0, 0.29, 0.14)": 4.85, "near k = (0.13, 0.11, 0.35)": 4.97, "near k = (0, 0, 0.52)": 5.11, "Γ": 5.12}, "bowing_at_this_x_eV": 0.08, "end_members_gaps_in_this_structure_eV": {"ZnTiO3": 4.77, "CdTiO3": 4.67}, "mixing_energy_meV_per_atom": 11.1, "interaction_parameter_eV_per_shared_site": 0.295, "formation_energy_eV_per_atom": -2.617, "density_g_per_cm3": 5.38, "volume_Å3_per_atom": 10.68, "volume_above_vegards_law_percent": 0.2, "mean_nearest_neighbour_distances_Å": {"Zn–O": 2.14, "Cd–O": 2.27}}, "ground_state": {"method": "r²SCAN", "program": "dft", "energy_above_hull_meV_per_atom": 18}, "notes_on_the_results": {"notes": ["The bowing is of the gap from near k = (0.52, −0.42, 0.21) to near k = (0.09, 0.39, 0.33), which is 4.77 eV in ZnTiO3 and 4.84 in CdTiO3.", "Among measured and predicted phases the hull is of Zn2Ti3O8 (P4_332), CdTiO3 (R-3) and ZnO (P6_3mc), and lies 7 meV per atom below the end members in this structure, from which the mixing energy is taken.", "The structure is the supercell's average, in ZnTiO3's symmetry, and the atoms lie up to 0.20 Å from its sites. A learned potential took the relaxation's first steps, and DFT finished it."]}, "run_times": {"this_property": ["r²SCAN single point, 2 runs (10 atoms): 6 s (432 k-points) and 9 s (98 k-points, spin-polarised) on 4 vCPUs (Intel Xeon).", "r²SCAN relaxation (10 atoms, 98 k-points, 5 steps): 7 s on 4 vCPUs (Intel Xeon 6975P-C).", "r²SCAN single point with band energies, 3 runs (10 atoms, 98 k-points): from 5 s (bands at 30 k-points) to 11 s (bands at 31 k-points) on 4 vCPUs (Intel Xeon), summing to 23 s.", "The learned potential PET-MAD, first guess at the structure, which DFT may not use (10 atoms): 13 s on 4 vCPUs (AMD EPYC).", "r²SCAN single point, 4 runs (10 atoms): from 8 s (98 k-points, spin-polarised) to 12 s (96 k-points) on 4 vCPUs, summing to 42 s.", "r²SCAN relaxation (10 atoms, 98 k-points, 6 steps): 12 s on 4 vCPUs (Intel Xeon).", "r²SCAN relaxation (120 atoms, 2×2×2 k-mesh, 5 steps): 65 s on 16 vCPUs (AMD EPYC).", "r²SCAN single point with band energies, 5 runs (10 atoms): from 6 s (12 k-points, bands at 6 k-points) to 16 s (98 k-points, bands at 92 k-points) on 4 vCPUs (Intel Xeon), summing to 54 s.", "r²SCAN single point with band energies (120 atoms, 1 k-point, bands at 14 k-points): 40 s on 16 vCPUs (AMD EPYC).", "The learned potential PET-MAD, relaxations of the shaken end members, with the choice of their supercell (120 atoms): 42 s on 4 vCPUs (AMD EPYC).", "HSE06 single point with band energies, 4 runs (10 atoms, bands at 6 k-points): from 11 s (50 k-points) to 29 s (12 k-points) on 16 vCPUs (Intel Xeon), summing to 77 s.", "icet and the learned potential PET-MAD, search for a special quasirandom structure, and its relaxation to start DFT from (120 atoms): 59 s on 4 vCPUs (AMD EPYC).", "r²SCAN+SOC single point with band energies, 2 runs (10 atoms, 12 k-points, bands at 6 k-points): 13 to 14 s each on 4 vCPUs (Intel Xeon).", "HSE06 single point with unfolded bands (120 atoms, 1 k-point, bands at 6 k-points): 27 min on 16 vCPUs (AMD EPYC).", "Together these used 8.2 vCPU-hours.", "Its runs, timed or not, include those on its pure end members."]}}